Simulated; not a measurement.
{"formula": "BaPbSi3O9", "space_group": "P-6c2", "property": "electric field gradients and quadrupole couplings", "method": {"name": "r²SCAN", "program": "dft", "known_error": "In our tests on 74 crystals, 83 quadrupole couplings of various elements lay typically 10% from the measured ones, and within 25% four times in five, though small ones can be far off."}, "notes": ["The gradients are for atoms at rest. Vzz is the tensor's principal value of largest size. A coupling is the size of eQVzz/h, for the isotope's tabulated quadrupole moment Q (Stone, IAEA, INDC(NDS)-0833, 2021). A site's number counts its element's sites in the structure's order.", "Spin–orbit coupling is left out, which can move the gradients at and beside Pb. In our tests it moved some heavy elements' by next to nothing, and Bi's in Bi₂Se₃ by over half.", "We haven't compared a gradient at Pb with measurement, so the known error doesn't cover it.", "The remaining notes are on the crystal's structure and ground state.", "The gap in r²SCAN is typically 20 to 30% too narrow, by our tests."], "structure": {"cell": {"a": 6.845, "c": 10.026}, "sites": [["Ba", "2a", 0, 0, 0], ["Pb", "2c", "1/3", "2/3", 0], ["Si", "6k", 0.4458, 0.0569, 0.25], ["O", "6k", 0.423, 0.2852, 0.25], ["O", "12l", 0.0775, 0.3965, 0.116]], "relaxed_in": "r²SCAN", "starting_structure": "a guess, made by putting other elements into another crystal's structure, and relaxing or resizing it with learned potentials"}, "values": {"sites": {"Ba": {"Vzz_1e21_V_per_m2": 15.4, "asymmetry": 0.0, "isotope": "137Ba", "quadrupole_coupling_size_MHz": 88.0, "highest_NQR_line_MHz": 44.0}, "Pb": {"Vzz_1e21_V_per_m2": 0.46, "asymmetry": 0.0}, "Si": {"Vzz_1e21_V_per_m2": 2.63, "asymmetry": 0.47}, "O1": {"Vzz_1e21_V_per_m2": 8.13, "asymmetry": 0.36, "Vzz_axis": "at right angles to c", "isotope": "17O", "quadrupole_coupling_size_MHz": 5.03, "highest_NQR_line_MHz": 1.47}, "O2": {"Vzz_1e21_V_per_m2": 8.03, "asymmetry": 0.73, "Vzz_axis": "at 31° to its shortest bond (to Si)", "isotope": "17O", "quadrupole_coupling_size_MHz": 4.97, "highest_NQR_line_MHz": 1.37}}}, "ground_state": {"method": "r²SCAN", "program": "dft", "energy_above_hull_meV_per_atom": 0, "magnetic_order": "none"}, "notes_on_the_results": {"notes": ["By Löwdin's projections, O1's p orbital along the axis of Vzz holds 1.59 electrons, and the two across it 1.80 each on average; O2's p orbital along the axis of Vzz holds 1.57 electrons, and the two across it 1.78 each on average. These counts move charge from anions to cations, so they compare only between sites with like neighbours, and to about 0.03 electron. In our tests such counts followed large changes of a gradient, but not always those of about 10%."]}, "run_times": {"this_property": ["r²SCAN single point with electric field gradients (28 atoms, 144 k-points): 30 s on 4 vCPUs (AMD EPYC).", "r²SCAN single point (28 atoms, 144 k-points): 69 s on 4 vCPUs (Intel Xeon).", "Together these used 6.6 vCPU-minutes."]}}